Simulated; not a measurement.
{"about": "The threshold displacement energy is the least kinetic energy that one atom of a crystal has to be given for a defect to be left behind. It decides which ions and electrons damage the crystal in plasma etching, ion implantation and electron microscopy, and it depends strongly on the direction of the kick.", "case": "Mo, bonded to 6 S, in MoS2 (2H structure), kicked in one direction (random direction 3, along [1 −0.71 −0.29 −0.73], 24° from pointing at a bonded neighbour)", "series": ["Displacing Mo, bonded to 6 S, in MoS2 (2H structure), as the kick's direction (indexed in hexagonal axes) changes", "Displacing an atom A, bonded to 6 X, in crystals AX2 of the 2H structure, with the kick's direction fixed (random direction 3, along [1 −0.71 −0.29 −0.73], 24° from pointing at a bonded neighbour), as the crystal changes"], "method": "Born–Oppenheimer molecular dynamics in r²SCAN, in VASP (plane waves to 300 eV, the PAW files Mo_pv, S, the Γ point alone, no spin, and Gaussian smearing of 0.1 eV), in a cell of 150 atoms at the lattice constants of r²SCAN+rVV10. One atom of the relaxed crystal is given the kick, and our own velocity Verlet integrator moves the atoms on VASP's forces. Friction on the half of the atoms that lie farthest from the kick stands in for the rest of the crystal. A trajectory ends once every atom is back on a site of its own element, though not necessarily its first one, or once the damage has stopped changing. What is left is then relaxed, and counts as damage if an atom is still out of place and the cell lies over 0.5 eV above the perfect one. The kick is raised in strides of 20%, or more while no atom gets far, and the first stride that leaves damage is halved. Where an atom first went over 1.8 bonds and came back, at under two thirds of the threshold, the kicks 9.5% on either side are tried too. This is the bulk crystal, in which the next layer stops an atom that would leave a monolayer.", "limits": "The nuclei are classical and start at rest, with no thermal or zero-point motion, which would blur the threshold. The electrons stay in their lowest state without spin, so excited states and doping play no part. The cell as a whole is neutral, though a vacancy and an interstitial in it can take opposite charges. Damage counts as lasting if it's still there at the end, however small the barrier to its healing, so much of it may not survive at room temperature. A stronger kick doesn't always leave more damage, and a narrow window of damage can be missed between the kicks that were tried, or below them.", "tests_of_the_method": "The cell's size, the friction and the rules for ending a trajectory were tested without DFT, on 180 thresholds in eight classical models of Si, diamond, SiC, GaN, CdTe, quartz and MgO, against longer runs in cells of about 4,000 atoms with no friction, and with the damage relaxed in both. Of the thresholds for any damage, 60% were the same and 86% within 20%, but 8% differed by over a factor of 1.5, and those for a vacancy and an interstitial did about as well. In the same models a search in steps of 9.5% found a lower window of damage in a tenth of the cases, a median 30% lower. The PAW files' errors at short range are from two free atoms' energy in r²SCAN, in VASP at 400 eV, less that with all electrons, in PySCF. Of 24 relaxed vacancy–interstitial pairs that were drawn at random (in Al2O3, AlN, GaAs, Ge, MgO, Si3N4, SiC, SiGe, SiO2), and run for 0.5 ps at about 250 K, 24 lasted. ", "lab_check": "In crystals of this sort these thresholds haven't been checked against measurements. In oxides, the same method's least thresholds for O came out 60% and 72% under two measured ones.", "crystal_in_r²SCAN": {"name": "MoS2 (2H structure)", "axes_in_which_directions_are_indexed_Å": {"a": [3.173, 0.0, 0.0], "b": [-1.587, 2.748, 0.0], "c": [0.0, 0.0, 12.435]}, "volume_per_atom_Å³": 18.07, "masses_Da": {"Mo": 95.95, "S": 32.06}, "shortest_distance_between_the_supercell's_images_Å": 15.0, "the_struck_atom's_bonds_Å": {"S": [2.4, 2.4, 2.4, 2.4, 2.4, 2.4]}, "note": "The cell, and so its axes and volume, are r²SCAN+rVV10's.", "the_struck_atom's_Bader_charge": 1.22, "mean_Bader_charges": {"Mo": 1.22, "S": -0.61}}, "direction": {"name": "random direction 3, along [1 −0.71 −0.29 −0.73], 24° from pointing at a bonded neighbour", "unit_vector": [0.46, -0.111, -0.881], "atoms_near_its_line": [{"element": "S", "ahead_Å": 0.74, "aside_Å": 2.28}, {"element": "S", "ahead_Å": 1.17, "aside_Å": 2.1}, {"element": "S", "ahead_Å": 2.2, "aside_Å": 0.96}, {"element": "S", "ahead_Å": 4.11, "aside_Å": 2.21}]}, "threshold_displacement_energy_in_r²SCAN": {"for_any_lasting_damage": {"eV": 19.7, "between_eV": [18.8, 20.6]}, "for_a_vacancy_and_an_interstitial": {"eV": 19.7, "between_eV": [18.8, 20.6]}, "about": "Each is the middle of the two kicks that it lies between. The second needs an empty site: one that is left over when as many sites as possible are each given an atom of their own, within 0.8 of their shortest bond, or 0.65 for an atom of another element that has a nearer site. The second is usually sought up to three times the first, or 153 eV. The first also counts switched bonds and swapped atoms, if they cost over 0.5 eV. Either counts damage among any of the crystal's elements, and not only the struck one."}, "kicks_tried_in_r²SCAN": [{"kick_eV": 6.91, "outcome": "no damage: the crystal healed", "farthest_move_of_the_struck_atom_Å": 0.83, "most_kinetic_energy_of_another_atom_eV": 1.9, "fs": 41, "steps": 13, "drift_in_energy_as_percent_of_the_kick": 0.1}, {"kick_eV": 11.9, "outcome": "no damage: the crystal healed", "farthest_move_of_the_struck_atom_Å": 1.38, "most_kinetic_energy_of_another_atom_eV": 3.7, "fs": 156, "steps": 41, "drift_in_energy_as_percent_of_the_kick": 0.1}, {"kick_eV": 17.2, "outcome": "no damage: the crystal healed", "farthest_move_of_the_struck_atom_Å": 3.05, "most_kinetic_energy_of_another_atom_eV": 5.7, "fs": 448, "steps": 112, "drift_in_energy_as_percent_of_the_kick": -0.3}, {"kick_eV": 18.8, "outcome": "no damage: the crystal healed", "farthest_move_of_the_struck_atom_Å": 3.38, "most_kinetic_energy_of_another_atom_eV": 6.3, "fs": 509, "steps": 125, "drift_in_energy_as_percent_of_the_kick": -0.8}, {"kick_eV": 20.6, "outcome": "damage (empty sites: 1 Mo; atoms between sites or sharing one: 1 Mo)", "farthest_move_of_the_struck_atom_Å": 3.78, "most_kinetic_energy_of_another_atom_eV": 7.0, "stored_energy_eV": 8.67, "fs": 908, "steps": 201, "drift_in_energy_as_percent_of_the_kick": -1.6}], "course_of_the_weakest_damaging_kick_in_r²SCAN": {"kick_eV": 20.6, "columns": ["fs", "the struck atom's distance from its site, Å", "its kinetic energy, eV", "the cell's potential energy, eV"], "rows": [[6.56, 0.41, 18.2, 2.32], [10.36, 0.63, 14.84, 5.18], [14.65, 0.85, 10.45, 7.52], [21.36, 1.12, 6.16, 7.19], [30.19, 1.4, 4.67, 8.39], [45.55, 1.86, 4.52, 12.08], [70.85, 2.59, 3.37, 14.48], [100.66, 3.18, 1.28, 14.56], [155.01, 3.68, 0.91, 16.77], [227.6, 3.61, 0.33, 16.19], [341.0, 3.29, 0.11, 13.34], [509.85, 2.94, 0.12, 13.29], [764.65, 3.23, 0.04, 11.59]], "highest_potential_energy": {"eV": 16.83, "as_percent_of_the_kick": 82, "fs": 149.7, "the_struck_atom's_distance_from_its_site_Å": 3.65}, "most_kinetic_energy_of_another_atom": {"element": "S", "eV": 7.01, "fs": 24.9}, "closest_approaches_Å": {"Mo–Mo": 2.82, "Mo–S": 1.83, "S–S": 2.0}, "error_of_the_PAW_files_for_two_free_atoms_that_close_as_percent_of_the_kick": {"Mo–S": -0.2}}, "what_it_leaves_in_r²SCAN": {"kick_eV": 20.6, "the_struck_atom_ends": "between sites, 3.1 Å from its start", "empty_sites": [{"element": "Mo", "from_the_struck_atom's_site_Å": 0.0}], "atoms_out_of_place": 1, "those_atoms": [{"atom": "the struck Mo (number 0)", "moved_Å": 3.09, "nearest_site": "S", "from_that_site_Å": 1.89, "from_the_nearest_empty_site_or_its_periodic_image_Å": 3.09, "neighbours_Å": [["S", 2.14], ["S", 2.26], ["S", 2.35], ["S", 2.55], ["S", 2.67], ["S", 2.98], ["Mo", 3.13], ["Mo", 3.27]]}], "atoms_that_took_a_like_atom's_site": 0, "stored_energy_eV": 8.67, "stored_as_percent_of_the_kick": 42}, "energies_by_method": {"about": "Single points in VASP, without spin, on the r²SCAN structures from the kick of 20.6 eV, each less the perfect cell's energy in the same method. They show how far the methods agree on the energies behind the threshold, and aren't thresholds themselves.", "potential_energy_of_its_highest_frame": {"r²SCAN": {"eV": 16.83}, "PBEsol": {"eV": 15.86, "percent_over_r²SCAN": -5.8}, "RPBE": {"eV": 16.24, "percent_over_r²SCAN": -3.5}, "HSE06": {"eV": 17.54, "percent_over_r²SCAN": 4.2}, "with_other_settings": {"r²SCAN on four k-points": {"eV": 16.8, "percent_over_r²SCAN": -0.2}}, "the_methods_agree_on_its_sign": true}, "energy_stored_in_the_relaxed_damage": {"r²SCAN": {"eV": 8.67}, "PBEsol": {"eV": 8.4, "percent_over_r²SCAN": -3.1}, "RPBE": {"eV": 8.5, "percent_over_r²SCAN": -2.0}, "HSE06": {"eV": 9.37, "percent_over_r²SCAN": 8.1}, "with_other_settings": {"r²SCAN on four k-points": {"eV": 8.69, "percent_over_r²SCAN": 0.2}}, "the_methods_agree_on_its_sign": true}, "spin": "In r²SCAN, from parallel moments on the atoms around the damage, spin lowers its energy by 0.04 eV (0%), with a net moment of 0.1 μB."}, "projectiles_from_r²SCAN's_threshold_for_any_damage": {"about": "The least energy with which each could hand a free atom of this element 19.7 eV, in one head-on collision. These aren't a real ion's thresholds: it loses energy on its way in and pushes on several atoms at once, but in a compound can hand on more by way of another element's atom.", "ions_eV": {"H": 479.0, "He": 128.0, "B": 54.1, "F": 35.7, "Ar": 23.7, "As": 20.0, "Xe": 20.2}, "electron_keV": 557.0}, "structures": {"about": "Lengths are in Å, positions are Cartesian, and atoms are counted from 0.", "primitive_cell": {"symbols": ["Mo", "Mo", "S", "S", "S", "S"], "cell": [[3.1732, 0.0, 0.0], [-1.5866, 2.7481, 0.0], [0.0, 0.0, 12.4355]], "positions": [[0.0, 1.832, 3.1089], [1.5866, 0.916, 9.3266], [0.0, 1.832, 7.7709], [1.5866, 0.916, 4.6646], [1.5866, 0.916, 1.5531], [0.0, 1.832, 10.8823]]}, "struck_atom_of_the_primitive_cell": 0, "supercell_in_primitive_vectors": [[3, 2, -1], [2, 3, 1], [5, 0, 0]], "struck_atom_of_the_supercell": {"number": 0, "starts_at": [0.0, 1.832, 3.109]}, "supercell_after_the_kick_of_20.6_eV": {"symbols": ["Mo", "Mo", "S", "S", "S", "S", "Mo", "Mo", "S", "S", "S", "S", "Mo", "Mo", "S", "S", "S", "S", "Mo", "Mo", "S", "S", "S", "S", "Mo", "Mo", "S", "S", "S", "S", "Mo", "Mo", "S", "S", "S", "S", "Mo", "Mo", "S", "S", "S", "S", "Mo", "Mo", "S", "S", "S", "S", "Mo", "Mo", "S", "S", "S", "S", "Mo", "Mo", "S", "S", "S", "S", "Mo", "Mo", "S", "S", "S", "S", "Mo", "Mo", "S", "S", "S", "S", "Mo", "Mo", "S", "S", "S", "S", "Mo", "Mo", "S", "S", "S", "S", "Mo", "Mo", "S", "S", "S", "S", "Mo", "Mo", "S", "S", "S", "S", "Mo", "Mo", "S", "S", "S", "S", "Mo", "Mo", "S", "S", "S", "S", "Mo", "Mo", "S", "S", "S", "S", "Mo", "Mo", "S", "S", "S", "S", "Mo", "Mo", "S", "S", "S", "S", "Mo", "Mo", "S", "S", "S", "S", "Mo", "Mo", "S", "S", "S", "S", "Mo", "Mo", "S", "S", "S", "S", "Mo", "Mo", "S", "S", "S", "S"], "cell": [[6.3464, 5.4961, -12.4355], [1.5866, 8.2442, 12.4355], [15.8659, 0.0, 0.0]], "positions": [[1.33, 2.83, 0.51], [1.59, 0.92, 9.31], [0.0, 1.84, 7.75], [1.48, 1.0, 4.31], [1.87, 0.75, 1.22], [0.01, 1.83, 10.86], [3.25, 1.8, 2.95], [4.76, 0.91, 9.32], [3.18, 1.83, 7.75], [4.73, 0.93, 4.61], [4.87, 0.88, 1.47], [3.17, 1.83, 10.86], [1.52, 4.56, 3.11], [3.18, 3.66, 9.31], [1.59, 4.58, 7.76], [3.13, 3.62, 4.56], [3.36, 3.64, 1.35], [1.59, 4.57, 10.87], [6.35, 1.83, 3.09], [7.94, 0.91, 9.34], [6.36, 1.82, 7.77], [7.9, 0.91, 4.67], [7.94, 0.91, 1.56], [6.34, 1.83, 10.88], [4.76, 4.61, 3.09], [6.35, 3.66, 9.32], [4.77, 4.57, 7.75], [6.31, 3.67, 4.66], [6.37, 3.68, 1.56], [4.76, 4.58, 10.86], [3.17, 7.34, 3.09], [4.77, 6.41, 9.3], [3.18, 7.32, 7.76], [4.74, 6.42, 4.65], [4.77, 6.45, 1.54], [3.19, 7.32, 10.86], [9.48, 1.84, 3.13], [11.11, 0.92, 9.36], [9.53, 1.83, 7.79], [11.04, 0.9, 4.69], [11.06, 0.92, 1.58], [9.51, 1.84, 10.9], [7.92, 4.59, 3.13], [9.52, 3.66, 9.34], [7.94, 4.57, 7.77], [9.48, 3.67, 4.69], [9.5, 3.68, 1.58], [7.93, 4.58, 10.87], [6.34, 7.35, 3.11], [7.94, 6.41, 9.31], [6.36, 7.32, 7.75], [7.91, 6.43, 4.68], [7.93, 6.43, 1.57], [6.36, 7.32, 10.86], [4.73, 10.07, 3.11], [6.37, 9.16, 9.3], [4.78, 10.08, 7.75], [6.34, 9.19, 4.66], [6.33, 9.18, 1.56], [4.79, 10.08, 10.85], [12.63, 1.82, 3.16], [14.28, 0.92, 9.31], [12.68, 1.83, 7.78], [14.18, 0.9, 4.67], [14.17, 0.86, 1.58], [12.71, 1.84, 10.89], [11.07, 4.59, 3.15], [12.7, 3.67, 9.34], [11.11, 4.58, 7.78], [12.64, 3.64, 4.72], [12.64, 3.66, 1.6], [11.11, 4.58, 10.89], [9.5, 7.35, 3.13], [11.11, 6.41, 9.33], [9.54, 7.32, 7.77], [11.08, 6.43, 4.69], [11.08, 6.42, 1.59], [9.52, 7.33, 10.87], [7.91, 10.11, 3.1], [9.53, 9.16, 9.31], [7.95, 10.07, 7.75], [9.5, 9.2, 4.66], [9.5, 9.17, 1.56], [7.95, 10.08, 10.86], [6.25, 12.86, 3.11], [7.94, 11.91, 9.3], [6.35, 12.83, 7.74], [7.93, 12.0, 4.62], [7.88, 11.95, 1.55], [6.37, 12.83, 10.85], [14.19, 4.61, 3.18], [15.87, 3.66, 9.31], [14.27, 4.59, 7.78], [15.87, 3.81, 4.76], [15.69, 3.46, 1.9], [14.29, 4.57, 10.88], [12.67, 7.34, 3.13], [14.29, 6.41, 9.34], [12.7, 7.33, 7.79], [14.26, 6.45, 4.7], [14.24, 6.4, 1.59], [12.69, 7.33, 10.9], [11.1, 10.07, 3.1], [12.7, 9.16, 9.35], [11.13, 10.07, 7.77], [12.67, 9.18, 4.67], [12.69, 9.14, 1.56], [11.1, 10.08, 10.88], [9.54, 12.84, 3.04], [11.11, 11.91, 9.32], [9.54, 12.83, 7.75], [11.09, 11.93, 4.61], [11.13, 11.86, 1.53], [9.52, 12.83, 10.86], [15.84, 7.33, 3.11], [17.46, 6.41, 9.32], [15.86, 7.35, 7.8], [17.46, 6.41, 4.63], [17.42, 6.4, 1.56], [15.88, 7.31, 10.9], [14.26, 10.07, 3.11], [15.88, 9.16, 9.39], [14.31, 10.07, 7.81], [15.85, 9.16, 4.66], [15.85, 9.15, 1.55], [14.28, 10.08, 10.92], [12.71, 12.83, 3.07], [14.29, 11.91, 9.34], [12.71, 12.82, 7.77], [14.26, 11.91, 4.65], [14.29, 11.89, 1.54], [12.69, 12.83, 10.88], [17.43, 10.07, 3.11], [19.07, 9.15, 9.31], [17.45, 10.07, 7.8], [19.01, 9.15, 4.66], [19.02, 9.17, 1.55], [17.55, 10.11, 10.93], [15.85, 12.82, 3.11], [17.45, 11.92, 9.33], [15.87, 12.82, 7.78], [17.42, 11.89, 4.68], [17.43, 11.9, 1.56], [15.87, 12.83, 10.89], [18.99, 12.81, 3.12], [20.65, 11.91, 9.3], [19.04, 12.84, 7.79], [20.58, 11.89, 4.67], [20.56, 11.89, 1.57], [19.06, 12.78, 10.91]]}}, "run_times": ["r²SCAN+rVV10 relaxation of the crystal's own cell in VASP (6 atoms): 153 s on 16 vCPUs (AMD EPYC).", "r²SCAN relaxation in VASP (150 atoms): 508 s on 32 vCPUs (AMD EPYC).", "a leg of a r²SCAN trajectory in VASP, 10 runs (150 atoms): 862 to 3,674 s each on 32 vCPUs (AMD EPYC, Intel Xeon).", "r²SCAN relaxation after a trajectory, in VASP (150 atoms): 1,179 s on 32 vCPUs (AMD EPYC).", "single points in VASP (r²SCAN, PBEsol, RPBE), 3 runs (150 atoms): 320 to 426 s each on 32 vCPUs (AMD EPYC, Intel Xeon).", "single point in VASP (r²SCAN), 4 runs (150 atoms): 347 to 917 s each on 32 vCPUs (AMD EPYC).", "single points in VASP (r²SCAN, HSE06), 3 runs (150 atoms): 2,507 to 4,728 s each on 32 vCPUs (AMD EPYC).", "r²SCAN single point in VASP, with Bader's charges by critic2 (150 atoms): 210 s on 32 vCPUs (AMD EPYC)."]}